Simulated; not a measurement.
{"series": "Guests put into the same voids of amorphous TiB₂, in which only the guest changes", "guest": "Ag", "host": "amorphous TiB₂", "what": "One extra Ag atom, put in turn into each cell's roomiest void and the roomiest that lies 4.5 Å or more from that, and the lowest way that was found out of the place in which it comes to rest. That can be the site of a host atom, which it has pushed away. These are single hops, often uphill or with neighbours moving too, and not a path across the film.", "method": "Plane-wave PAW DFT in our DFT code, in neutral cells at the host's own lattice, with a Gaussian smearing of 0.1 eV and no vibrational terms. r²SCAN relaxed the atoms to about 0.025 eV/Å, and ran climbing-image elastic bands to 0.06, at the one k-point (¼, ¼, ¼) and without the program's default test that a top has only one unstable direction. Its energies are single points with a search for lower electronic states, on a shifted 2×2×2 mesh, with a smooth cutoff centred on 510 eV, and are extrapolated to no smearing. PBEsol and RPBE have the same structures, scaled to the host's volume in that functional, with no relaxation or search of their own, so a very low barrier can come out negative. They start from r²SCAN's state, or for a foreign guest from V to Ni afresh, with a moment on it.", "search": "The learned potential PET-MAD-S 1.6 let the guest fall, up to six times, to any lower state that it found within 2 Å or behind a barrier under 0.3 eV. It then pulled it in up to 16 directions until it rested in a well 2 Å or more away, and relaxed up to six of those paths. r²SCAN ran up to four of the lowest. From r²SCAN's start, another learned potential then made bands to up to 32 points around the guest, and r²SCAN ran up to three of the lowest. Where r²SCAN met a lower start, both searches proposed again from there, for up to six rounds in all. r²SCAN's lowest band from the last start that moves the guest 1.8 Å or more is given, with any that ends in a well preferred. In 2 of the voids a like guest's result pointed to a much lower path or site, so its path, or its whole structure with this guest in its place, was tried too, with more rounds from any lower start. ", "definitions": "The solution energy is the cell's with the guest, less the host's and that of an atom of the guest's element. Where the host relaxed to a lower state once the guest was taken out, that state is the reference (host_settled_by_eV). The barrier is the path's top over its start, and the top over the element is the sum of those two. Any settling of the glass along the path counts in its top and end. An element's reference is its crystal, relaxed in each functional: face-centred cubic Ag. A rate is (kT/h) exp(−barrier/kT), with that prefactor assumed, for a guest that is already at the start. It ignores the hop back, and so is no rate of diffusion. Neighbours lie within 0.45 Å of the sum of the two covalent radii. Charges and volumes are Bader's, and are null where the program warned of unstable basins at or beside the guest, and for Be, whose charges proved erratic. Moments are Hirshfeld's, and in a host that is otherwise no magnet a small one on the cell alone may be an artefact. atoms_near lists those within 3.6 Å of the guest, by their x, y and z from it in Å. band is at the one k-point, and gives each image's distance of the guest from its start in Å, and its energy in eV. Of the other bands, an unfinished one was usually stopped as too high, so its top is no saddle, and one to no well ends under 0.05 eV below its top. band's_warnings are the program's own codes. estimated_change_at_a_relaxed_volume_eV comes from the pressures and the bulk modulus, and isn't included in any value.", "lab_check": "This missed its check. It rests on three loose measurements of Cu's activation energy, with a mark of 25% on average. The last probably includes the energy of solution, and our mean top over the element is 58% under it. We found no value that we could use for amorphous Ta–N, Ta–Si–N, Ti–Si–N, W–N or a carbide. In 32 scored cases in metallic glasses the same barrier was on average 53% off, and too low in all. So these single hops' barriers and rates shouldn't be taken for those of long-range diffusion. No solution energy was checked.", "known_errors": "Sites differ, so in nitrides and carbides a case's mean solution energy has a standard error of about 0.24 eV (34% of its typical size), and its mean barrier one of 0.23 eV (18%). In other hosts those are 0.16 eV (26%) and 0.18 eV (16%). A missed path leaves a barrier too high, and a missed site leaves a solution energy too high and usually its barrier too low. A settling of the glass that no run exposed counts as binding, and leaves a solution energy too low. The later rounds of the search lowered the first round's top by over 0.1 eV in 161 of 791 voids. In 5% of hops the motion across the top is chiefly the host's, so the barrier of the guest's own step may differ. In 15 cases, a search twice as hard from another seed moved 90 solution energies by a mean of 0.24 eV (31% of their mean size): 22 down and 14 up by over 0.1 eV, and at worst by 2.0. It moved 88 barriers by a mean of 0.29 eV (22% of their mean size): 22 down and 24 up by over 0.1 eV, and at worst by 2.5. It moved those 15 cases' mean barriers by a mean of 0.16 eV (12% of their mean size). Going from the one k-point to the mesh moved 1309 barriers of voids and vacancies by a mean of 0.05 eV (5% of their mean size), and a 3×3×3 mesh then moved 16 voids' barriers by a mean of 0.02 eV (1% of their mean size). VASP's r²SCAN, on the same structures, differed from 23 barriers by a mean of 0.005 eV (0.5% of their mean size). The test of a top's order left 13 voids' barriers unchanged, 12 of them in metallic glasses. Three more, in trial cells of nitrides, gave no comparison, as the repeat found a lower start. No larger cell was tried.", "the_host": {"cells": "3 periodic cells with no surface, chosen from four or five for a low energy and no strong Bragg peak, though so small a cell can be partly ordered or demixed. Learned potentials quenched them from the melt (NEP89, under 1 GPa, at about 100 and 500 K/ps). The learned PET-MAD-S 1.6 annealed each briefly and kept whichever of 450 or more local disturbances, swaps of unlike atoms among them, lowered it, and r²SCAN relaxed it to about zero stress. Such a glass can still settle further, and a deposited film can be more porous, less pure or crystalline.", "atoms_in_a_cell": {"B": 80, "Ti": 40}, "in_r²SCAN_without_spin": {"density_g_cm3": 4.17, "one_cell's_rough_bulk_modulus_GPa": 210, "states_at_the_Fermi_level_per_eV_and_atom": 0.28, "mean_Bader_charges_e": {"B": -0.72, "Ti": 1.43}}}, "over_the_voids": {"solution_energy_eV": {"count": 6, "r²SCAN's_range": [2.57], "r²SCAN's_standard_error": 0.43, "methods'_agreement_beyond_0.05_eV": {"on_each_member's_sign": {"agree": 4, "disagree": 2}, "on_each_pair's_order": {"agree": 14, "disagree": 0, "too_close_to_tell": 1}}}, "barrier_eV": {"count": 6, "r²SCAN's_range": [1.48, 5.01], "r²SCAN's_standard_error": 0.52, "methods'_agreement_beyond_0.05_eV": {"on_each_member's_sign": {"agree": 6, "disagree": 0}, "on_each_pair's_order": {"agree": 15, "disagree": 0}}}, "top_over_the_element_eV": {"count": 6, "r²SCAN's_range": [7.49], "r²SCAN's_standard_error": 0.75, "methods'_agreement_beyond_0.05_eV": {"on_each_member's_sign": {"agree": 6, "disagree": 0}, "on_each_pair's_order": {"agree": 14, "disagree": 0, "too_close_to_tell": 1}}}}, "voids": [{"cell": 1, "took_the_site_of_a_host_atom": "B", "doubts": ["Some of these results are doubtful; see the notes after them."], "solution_energy_eV": {"PBEsol": -0.13, "RPBE": 0.27}, "barrier_eV": {"PBEsol": 2.11, "RPBE": 1.95}, "top_over_the_element_eV": {"PBEsol": 1.98, "RPBE": 2.22}, "end_over_start_eV": {"PBEsol": 0.45, "RPBE": 0.48}, "log10_of_the_hop's_rate_per_s": {"100 °C": {"r²SCAN": -13.7, "PBEsol": -15.6, "RPBE": -13.4, "spread": 2.2}, "400 °C": {"r²SCAN": -1.6, "PBEsol": -2.7, "RPBE": -1.4, "spread": 1.3}}, "host_settled_by_eV": {"r²SCAN": 1.35}, "in_r²SCAN": {"start's_distance_from_the_void_Å": 1.3, "at_the_start": {"neighbours": {"B": {"count": 8, "shortest_Å": 2.18, "mean_Å": 2.5}, "Ti": {"count": 6, "shortest_Å": 2.84, "mean_Å": 3.01}}, "charge_e": 0.05, "volume_Å³": 15.2, "moment_μB": 0.0}, "host_atoms_displaced_over_1_Å_at_the_start": {"B": 6}, "rise_in_the_cell's_pressure_on_insertion_GPa": 1.33, "estimated_change_at_a_relaxed_volume_eV": {"solution_energy": -0.05, "barrier": -0.12}, "at_the_top": {"neighbours": {"B": {"count": 4, "shortest_Å": 2.12, "mean_Å": 2.4}, "Ti": {"count": 4, "shortest_Å": 2.47, "mean_Å": 2.55}}, "charge_e": -0.33, "volume_Å³": 16.5, "moment_μB": 0.0}, "moving_most_across_the_top": "the guest", "at_the_end": {"neighbours": {"B": {"count": 6, "shortest_Å": 2.14, "mean_Å": 2.21}, "Ti": {"count": 6, "shortest_Å": 2.5, "mean_Å": 2.9}}, "charge_e": -0.41, "volume_Å³": 15.7, "moment_μB": 0.0}, "jump_Å": 3.64, "neighbours_left_behind": 11, "other_atoms_that_moved_over_1_Å": ["B 2.2", "B 2.1", "B 2.1", "Ti 1.2"], "band": [[0.0, 0.0], [0.1, 1.32], [0.2, 0.87], [0.3, 1.73], [1.0, 1.92], [1.9], [3.6, 0.59]], "other_bands'_tops_eV": ["4.95 (to no well)", "4.17 (unfinished)", "4.30 (unfinished)", "5.74 (unfinished)"], "proposed_paths_that_gave_no_band": 1, "moved_with_spin": false, "rise_in_the_cell's_pressure_from_start_to_top_GPa": 1.44}, "notes_on_the_results": {"doubts": ["The host settled by 1.4 eV around this guest, so its cell is no longer quite the one that other guests met."]}}, {"cell": 1, "took_the_site_of_a_host_atom": "B", "doubts": ["Some of these results are doubtful; see the notes after them."], "solution_energy_eV": {"RPBE": 0.06}, "barrier_eV": {"r²SCAN": 2.96, "PBEsol": 3.0, "RPBE": 2.84}, "top_over_the_element_eV": {"PBEsol": 2.62, "RPBE": 2.9}, "end_over_start_eV": {"r²SCAN": 1.95, "PBEsol": 1.87, "RPBE": 1.92}, "log10_of_the_hop's_rate_per_s": {"100 °C": {"r²SCAN": -27.1, "PBEsol": -27.7, "RPBE": -25.4, "spread": 2.3}, "400 °C": {"r²SCAN": -9.0, "PBEsol": -9.3, "RPBE": -8.1, "spread": 1.2}}, "host_settled_by_eV": {"r²SCAN": 3.12}, "in_r²SCAN": {"start's_distance_from_the_void_Å": 0.9, "at_the_start": {"neighbours": {"B": {"count": 5, "shortest_Å": 2.21, "mean_Å": 2.37}, "Ti": {"count": 6, "shortest_Å": 2.72, "mean_Å": 3.01}}, "charge_e": -0.12, "volume_Å³": 18.0, "moment_μB": 0.0}, "host_atoms_displaced_over_1_Å_at_the_start": {"B": 15, "Ti": 3}, "rise_in_the_cell's_pressure_on_insertion_GPa": 1.08, "estimated_change_at_a_relaxed_volume_eV": {"solution_energy": -0.09, "barrier": -0.04}, "at_the_top": {"neighbours": {"B": {"count": 5, "shortest_Å": 2.14, "mean_Å": 2.47}, "Ti": {"count": 7, "shortest_Å": 2.62, "mean_Å": 2.97}}, "charge_e": -0.22, "volume_Å³": 16.9, "moment_μB": 0.0}, "moving_most_across_the_top": "Ti, 4.6 Å from the guest", "at_the_end": {"neighbours": {"B": {"count": 7, "shortest_Å": 2.22, "mean_Å": 2.4}, "Ti": {"count": 5, "shortest_Å": 2.57, "mean_Å": 2.86}}, "charge_e": 0.04, "volume_Å³": 14.9, "moment_μB": 0.0, "cell's_moment_μB": 0.5}, "jump_Å": 3.37, "neighbours_left_behind": 8, "other_atoms_that_moved_over_1_Å": ["Ti 2.8", "Ti 2.7"], "band": [[0.0, 0.0], [1.1, 0.04], [0.0, 0.22], [0.3, 1.54], [1.4, 0.36], [1.7, 1.27], [1.7, 2.92], [1.7, 0.87], [1.9, 1.09], [2.5, 1.94], [3.4, 1.83]], "band's_warnings": ["neb_end_point"], "moved_with_spin": false, "rise_in_the_cell's_pressure_from_start_to_top_GPa": 0.39}, "notes_on_the_results": {"doubts": ["The motion across the top is chiefly that of other atoms, so the barrier of the hopping atom's own step may differ.", "The host settled by 3.1 eV around this guest, so its cell is no longer quite the one that other guests met."]}}, {"cell": 2, "solution_energy_eV": {"r²SCAN": 1.34, "PBEsol": 1.0, "RPBE": 1.31}, "end_over_start_eV": {"PBEsol": 2.55, "RPBE": 2.37}, "log10_of_the_hop's_rate_per_s": {"100 °C": {"r²SCAN": -23.2, "PBEsol": -21.3, "RPBE": -21.7, "spread": 1.9}, "400 °C": {"r²SCAN": -6.9, "PBEsol": -5.8, "RPBE": -6.0, "spread": 1.1}}, "in_r²SCAN": {"start's_distance_from_the_void_Å": 0.3, "at_the_start": {"neighbours": {"B": {"count": 7, "shortest_Å": 2.36, "mean_Å": 2.51}, "Ti": {"count": 5, "shortest_Å": 2.53, "mean_Å": 2.85}}, "charge_e": -0.12, "volume_Å³": 16.4, "moment_μB": 0.0, "cell's_moment_μB": 0.3}, "host_atoms_displaced_over_1_Å_at_the_start": {}, "rise_in_the_cell's_pressure_on_insertion_GPa": 1.9, "estimated_change_at_a_relaxed_volume_eV": {"solution_energy": -0.06, "barrier": -0.08}, "at_the_top": {"neighbours": {"B": {"count": 4, "shortest_Å": 2.1, "mean_Å": 2.2}, "Ti": {"count": 7, "shortest_Å": 2.39, "mean_Å": 2.89}}, "charge_e": -0.62, "volume_Å³": 17.3, "moment_μB": 0.0}, "moving_most_across_the_top": "the guest", "at_the_end": {"neighbours": {"B": {"count": 4, "shortest_Å": 2.11, "mean_Å": 2.19}, "Ti": {"count": 7, "shortest_Å": 2.45, "mean_Å": 2.79}}, "charge_e": -0.55, "volume_Å³": 16.5, "moment_μB": 0.0}, "jump_Å": 3.4, "neighbours_left_behind": 10, "other_atoms_that_moved_over_1_Å": ["Ti 1.2"], "band": [[0.0, 0.0], [0.8, 0.86], [1.7, 0.85], [1.9, 0.89], [2.2, 1.63], [2.9, 2.69], [3.4, 2.49]], "band's_warnings": ["neb_end_point"], "other_bands'_tops_eV": ["2.70", "4.09 (unfinished)"], "moved_with_spin": false, "rise_in_the_cell's_pressure_from_start_to_top_GPa": 1.02}}, {"cell": 2, "doubts": ["Some of these results are doubtful; see the notes after them."], "barrier_eV": {"PBEsol": 1.87, "RPBE": 1.78}, "end_over_start_eV": {"PBEsol": 0.96, "RPBE": 1.08}, "log10_of_the_hop's_rate_per_s": {"100 °C": {"r²SCAN": -12.0, "PBEsol": -12.4, "RPBE": -11.1, "spread": 1.3}, "400 °C": {"r²SCAN": -0.7, "PBEsol": -0.9, "RPBE": -0.2, "spread": 0.7}}, "host_settled_by_eV": {"r²SCAN": 0.52}, "in_r²SCAN": {"start's_distance_from_the_void_Å": 1.7, "at_the_start": {"neighbours": {"B": {"count": 6, "shortest_Å": 2.22, "mean_Å": 2.49}, "Ti": {"count": 4, "shortest_Å": 2.51, "mean_Å": 2.74}}, "charge_e": -0.19, "volume_Å³": 16.4, "moment_μB": 0.0}, "host_atoms_displaced_over_1_Å_at_the_start": {"B": 1}, "rise_in_the_cell's_pressure_on_insertion_GPa": 1.74, "estimated_change_at_a_relaxed_volume_eV": {"solution_energy": 0.01, "barrier": -0.05}, "at_the_top": {"neighbours": {"B": {"count": 5, "shortest_Å": 2.1}, "Ti": {"count": 6, "shortest_Å": 2.69, "mean_Å": 2.88}}, "charge_e": -0.35, "volume_Å³": 16.5, "moment_μB": 0.0, "cell's_moment_μB": 0.8}, "moving_most_across_the_top": "Ti, 2.7 Å from the guest", "at_the_end": {"neighbours": {"B": {"count": 6, "shortest_Å": 2.27, "mean_Å": 2.38}, "Ti": {"count": 5, "shortest_Å": 2.59, "mean_Å": 2.72}}, "charge_e": -0.48, "volume_Å³": 16.6, "moment_μB": 0.0}, "jump_Å": 2.82, "neighbours_left_behind": 7, "other_atoms_that_moved_over_1_Å": ["B 1.6", "Ti 1.1"], "band": [[0.0, 0.0], [0.9, 0.51], [1.2, 1.15], [2.0, 1.75], [2.8, 1.81], [3.1, 1.96], [3.4, 1.91], [3.6, 1.55], [3.5, 1.52], [3.0, 1.48], [2.8, 1.32]], "other_bands'_tops_eV": ["2.53", "2.55", "2.79 (unfinished)", "3.27 (unfinished)"], "moved_with_spin": false, "rise_in_the_cell's_pressure_from_start_to_top_GPa": 1.2}, "notes_on_the_results": {"doubts": ["The host settled by 0.5 eV around this guest, so its cell is no longer quite the one that other guests met."]}}, {"cell": 3, "solution_energy_eV": {"r²SCAN": 2.57, "PBEsol": 2.55, "RPBE": 2.53}, "barrier_eV": {"r²SCAN": 1.48, "PBEsol": 1.69, "RPBE": 1.45}, "top_over_the_element_eV": {"r²SCAN": 4.05, "PBEsol": 4.24, "RPBE": 3.98}, "end_over_start_eV": {"r²SCAN": 1.4, "PBEsol": 1.33, "RPBE": 1.37}, "log10_of_the_hop's_rate_per_s": {"100 °C": {"r²SCAN": -7.1, "PBEsol": -9.9, "RPBE": -6.7, "spread": 3.2}, "400 °C": {"r²SCAN": 2.1, "PBEsol": 0.5, "RPBE": 2.3, "spread": 1.8}}, "in_r²SCAN": {"start's_distance_from_the_void_Å": 1.5, "at_the_start": {"neighbours": {"B": {"count": 4, "shortest_Å": 2.09, "mean_Å": 2.27}, "Ti": {"count": 7, "shortest_Å": 2.47, "mean_Å": 2.91}}, "charge_e": -0.33, "volume_Å³": 16.6, "moment_μB": 0.0}, "host_atoms_displaced_over_1_Å_at_the_start": {"Ti": 1}, "rise_in_the_cell's_pressure_on_insertion_GPa": 4.13, "estimated_change_at_a_relaxed_volume_eV": {"solution_energy": -0.29, "barrier": -0.22}, "at_the_top": {"neighbours": {"B": {"count": 4, "shortest_Å": 2.03, "mean_Å": 2.36}, "Ti": {"count": 6, "shortest_Å": 2.49, "mean_Å": 2.82}}, "charge_e": -0.37, "volume_Å³": 17.0, "moment_μB": 0.0}, "moving_most_across_the_top": "the guest", "at_the_end": {"neighbours": {"B": {"count": 7, "shortest_Å": 2.16, "mean_Å": 2.44}, "Ti": {"count": 6, "shortest_Å": 2.44, "mean_Å": 2.82}}, "charge_e": -0.25, "volume_Å³": 14.7, "moment_μB": 0.0}, "jump_Å": 2.66, "neighbours_left_behind": 6, "other_atoms_that_moved_over_1_Å": ["Ti 1.7", "Ti 1.3"], "band": [[0.0, 0.0], [0.2, 0.45], [0.5, 0.82], [1.0, 1.33], [1.6, 1.62], [2.3, 1.53], [2.5, 1.53], [2.7, 1.41]], "other_bands'_tops_eV": ["1.92", "2.44 (unfinished)", "3.06 (unfinished)"], "moved_with_spin": false, "rise_in_the_cell's_pressure_from_start_to_top_GPa": 1.36}}, {"cell": 3, "took_the_site_of_a_host_atom": "B", "barrier_eV": {"r²SCAN": 5.01, "PBEsol": 5.21, "RPBE": 4.84}, "end_over_start_eV": {"r²SCAN": 4.35, "PBEsol": 4.64, "RPBE": 4.25}, "log10_of_the_hop's_rate_per_s": {"100 °C": {"r²SCAN": -54.8, "PBEsol": -57.5, "RPBE": -52.5, "spread": 5.0}, "400 °C": {"r²SCAN": -24.4, "PBEsol": -25.9, "RPBE": -23.1, "spread": 2.8}}, "in_r²SCAN": {"start's_distance_from_the_void_Å": 1.1, "at_the_start": {"neighbours": {"B": {"count": 6, "shortest_Å": 2.2, "mean_Å": 2.34}, "Ti": {"count": 6, "shortest_Å": 2.74, "mean_Å": 2.86}}, "charge_e": -0.15, "volume_Å³": 15.1, "moment_μB": 0.0}, "host_atoms_displaced_over_1_Å_at_the_start": {"B": 3}, "rise_in_the_cell's_pressure_on_insertion_GPa": 3.3, "estimated_change_at_a_relaxed_volume_eV": {"solution_energy": -0.18, "barrier": -0.38}, "at_the_top": {"neighbours": {"B": {"count": 4, "shortest_Å": 2.04, "mean_Å": 2.27}, "Ti": {"count": 7, "shortest_Å": 2.37, "mean_Å": 2.85}}, "charge_e": -0.59, "volume_Å³": 16.6, "moment_μB": 0.0}, "moving_most_across_the_top": "the guest", "at_the_end": {"neighbours": {"B": {"count": 3, "shortest_Å": 2.1, "mean_Å": 2.18}, "Ti": {"count": 6, "shortest_Å": 2.34, "mean_Å": 2.63}}, "charge_e": -0.91, "volume_Å³": 17.6, "moment_μB": 0.0}, "jump_Å": 2.16, "neighbours_left_behind": 7, "other_atoms_that_moved_over_1_Å": ["B 2.3", "B 1.2", "B 1.1"], "band": [[0.0, 0.0], [0.1, -0.02], [0.2, 1.69], [0.7, 3.41], [1.8, 4.89], [2.2, 4.62], [2.3, 4.67], [2.1, 4.39], [2.2, 4.19]], "other_bands'_tops_eV": ["5.20", "3.49 (to no well)", "5.59 (unfinished)"], "proposed_paths_that_gave_no_band": 1, "moved_with_spin": false, "rise_in_the_cell's_pressure_from_start_to_top_GPa": 2.5}}], "run_times": ["a search for paths on the learned potential PET-MAD-S 1.6 (121 atoms): 4,111 s on 16 vCPUs (Intel Xeon).", "r²SCAN relaxations and elastic bands in our DFT code, for a guest in a void, 15 runs (121 atoms): 13 to 119 s each on one H100.", "searches for saddles and their ends with a learned potential, and not DFT, 7 runs (121 atoms): 60 to 116 s each on one shared H100.", "a search for paths on the learned potential PET-MAD-S 1.6 (121 atoms): 3,213 s on 4 vCPUs (AMD EPYC).", "searches for lower electronic states, and single points in r²SCAN, PBEsol and RPBE, in our DFT code, 10 runs (120 to 121 atoms): 21 to 77 s each on one H100.", "r²SCAN relaxation of an element's crystal in our DFT code (1 atoms): 8 s on 8 vCPUs (AMD EPYC).", "PBEsol relaxation of an element's crystal in our DFT code (1 atoms): 6 s on 8 vCPUs (AMD EPYC).", "RPBE relaxation of an element's crystal in our DFT code (1 atoms): 7 s on 8 vCPUs (AMD EPYC).", "searches for lower electronic states, and single points in r²SCAN, PBEsol and RPBE, in our DFT code, 2 runs (120 atoms): 23 to 28 s each on one H200."]}